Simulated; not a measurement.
{"formula": "Ba2H3At", "space_group": "P-3m1", "property": "electric field gradients and quadrupole couplings", "method": {"name": "r²SCAN", "program": "dft", "known_error": "In our tests on 74 crystals, 83 quadrupole couplings of various elements lay typically 10% from the measured ones, and within 25% four times in five, though small ones can be far off."}, "notes": ["The gradients are for atoms at rest. Vzz is the tensor's principal value of largest size. A coupling is the size of eQVzz/h, for the isotope's tabulated quadrupole moment Q (Stone, IAEA, INDC(NDS)-0833, 2021). A site's number counts its element's sites in the structure's order.", "Spin–orbit coupling is left out, which can move the gradients at and beside At. In our tests it moved some heavy elements' by next to nothing, and Bi's in Bi₂Se₃ by over half.", "We haven't compared a gradient at At with measurement, so the known error doesn't cover it.", "Our tests had no ²H.", "The remaining notes are on the crystal's structure and ground state.", "Nearly all the compounds of At from which the hull is built are copies of like elements' compounds, so a missing competing phase is likelier than usual.", "Spin–orbit coupling, left out unless a result names it, is strong in At. In our r²SCAN tests it raised four astatides' formation energies by 0.2 eV per At atom, lowered KAtF₄'s by as much, and narrowed the astatides' gaps by up to 0.9 eV.", "The gap in r²SCAN is typically 20 to 30% too narrow, by our tests."], "values": {"sites": {"Ba": {"Vzz_1e21_V_per_m2": 5.58, "asymmetry": 0.0, "Vzz_axis": "along c (towards a neighbouring H)", "isotope": "137Ba", "quadrupole_coupling_size_MHz": 31.9, "highest_NQR_line_MHz": 15.9}, "H1": {"Vzz_1e21_V_per_m2": -0.023, "asymmetry": 0.0, "isotope": "2H", "quadrupole_coupling_size_MHz": 0.0016, "highest_NQR_line_MHz": 0.0012}, "H2": {"Vzz_1e21_V_per_m2": -0.055, "asymmetry": 0.0, "isotope": "2H", "quadrupole_coupling_size_MHz": 0.0038, "highest_NQR_line_MHz": 0.0029}, "At": {"Vzz_1e21_V_per_m2": 18.1, "asymmetry": 0.0}}}, "structure": {"cell": {"a": 4.533, "c": 8.275}, "sites": [["Ba", "2d", "1/3", "2/3", 0.1794], ["H", "1a", 0, 0, 0], ["H", "2d", "1/3", "2/3", 0.8592], ["At", "1b", 0, 0, 0.5]], "relaxed_in": "r²SCAN", "starting_structure": "a guess, made by putting other elements into another crystal's structure, with its cell estimated from like compounds, by learned potentials and a fit to DFT's volumes"}, "ground_state": {"method": "r²SCAN", "program": "dft", "energy_above_hull_meV_per_atom": 0, "magnetic_order": "none"}, "run_times": {"this_property": ["r²SCAN single point with electric field gradients (6 atoms, 320 k-points): 13 s on 4 vCPUs (Intel Xeon)."]}}